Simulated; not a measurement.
{"formula": "Bi2MgTe4", "space_group": "R-3m", "property": "phonon spectrum", "method": {"name": "harmonic phonons by finite displacements in r²SCAN+rVV10", "program": "The DFT code for the forces and phonopy 4.13 for the interpolation, with our own scripts for the force constants and sums", "known_error": "In our tests of r²SCAN on insulators without moments, the highest optical frequency at Γ, without any longitudinal shift, was typically 1.3% from the measured one (91 crystals) and the entropy at 298 K 1.2% (62), with nine in ten within about 6 and 4%, but one soft polar mode was 30% too low."}, "notes": ["The force constants are from frozen waves at 4 distinct wavevectors, on a superlattice that is at least 8 Å across.", "The LO–TO splitting is from Born charges and ε∞ found by perturbation theory with r²SCAN.", "The optical frequencies at Γ are without the shift of the longitudinal modes.", "The sums over the modes are given whether or not the crystal survives to each temperature, and leave out anharmonicity and thermal expansion.", "An instability between the calculated wavevectors could be missed, as could a weak one to a uniform strain.", "The Debye temperature is that of a Debye spectrum with the same mean frequency, and can lie far from the usual one, which rests on the sound waves.", "The dispersion's lines are in the reciprocal axes of the conventional cell, and run from Γ up to the wave that doubles the primitive cell. A point with * is interpolated, which is least sure for the lowest branches, and can make a real mode imaginary. At ζ = 0 the longitudinal modes have their shift for that direction. On a superlattice under 10 Å across, a low mode with * can be off by half or more, as one was in our test of HfVGe.", "Wavevectors q are in the reciprocal axes of the conventional cell.", "The vibrations are calculated without spin–orbit coupling, which can shift them with such heavy atoms.", "The remaining notes are on the crystal's structure and ground state.", "The ground state's two gaps alone don't show whether spin–orbit coupling has inverted the bands.", "Without spin–orbit coupling, the gap in r²SCAN+rVV10 of a compound of Pb, Bi or Po can be far wider than the real one, as it is in PbTe and Bi₂Te₃.", "With spin–orbit coupling a gap in r²SCAN+rVV10 is usually too narrow, unless the bands are inverted, so it needn't be nearer the real one than the gap without."], "caution": "Some of these results are doubtful; see the notes after them.", "values": {"has_imaginary_modes": false, "highest_frequency_cm-1": 237, "optical_frequencies_at_gamma_cm-1": [28, 28, 47, 55, 55, 70, 70, 88, 100, 100, 111, 111, 119, 142, 152, 171, 171, 214], "highest_longitudinal_frequency_at_gamma_cm-1": 237, "frequencies_at_zone_boundary_cm-1": {"q = (0, 0, 3/2)": [14, 14, 20, 25, 25, 40, 58, 58, 64, 64, 96, 105, 105, 108, 108, 119, 150, 152, 171, 171, 237], "q = (1/2, 0, 1/2)": [39, 40, 46, 48, 59, 64, 70, 72, 82, 83, 96, 101, 102, 106, 111, 116, 126, 131, 160, 172, 205], "q = (0, 1/2, 1)": [42, 43, 44, 45, 58, 65, 68, 73, 82, 82, 101, 102, 102, 103, 109, 117, 128, 130, 160, 172, 206]}, "dispersion_cm-1": {"(ζ, 0, 0)": {"ζ = 0": [0, 0, 0, 28, 28, 47, 55, 70, 70, 72, 88, 100, 111, 111, 119, 124, 142, 151, 171, 198, 214], "ζ = 3/8*": [40, 40, 45, 45, 59, 66, 68, 74, 77, 89, 97, 98, 105, 106, 111, 118, 128, 133, 162, 171, 206], "ζ = 3/4*": [35, 38, 40, 42, 55, 59, 60, 74, 75, 85, 95, 100, 105, 110, 116, 122, 134, 137, 170, 177, 208], "ζ = 9/8*": [21, 27, 32, 33, 39, 45, 57, 67, 71, 79, 93, 104, 106, 112, 115, 118, 143, 145, 170, 197, 209], "ζ = 3/2": [42, 43, 44, 45, 58, 65, 68, 73, 82, 82, 101, 102, 102, 103, 109, 117, 128, 130, 160, 172, 206]}, "(ζ, ζ, 0)": {"ζ = 0": [0, 0, 0, 28, 28, 47, 55, 70, 70, 72, 88, 100, 111, 111, 119, 124, 142, 151, 171, 198, 214], "ζ = 1/6*": [38, 43, 43, 45, 55, 60, 65, 76, 78, 86, 92, 101, 102, 111, 116, 122, 131, 133, 165, 178, 204], "ζ = 1/4*": [43, 44, 48, 52, 62, 63, 73, 80, 84, 89, 90, 103, 103, 107, 112, 116, 123, 124, 160, 179, 195], "ζ = 1/3*": [43, 45, 48, 50, 67, 67, 71, 84, 85, 95, 96, 99, 106, 106, 106, 111, 120, 121, 160, 184, 185], "ζ = 1/2": [42, 43, 44, 45, 58, 65, 68, 73, 82, 82, 101, 102, 102, 103, 109, 117, 128, 130, 160, 172, 206]}, "(0, 0, ζ)": {"ζ = 0": [0, 0, 0, 28, 28, 47, 55, 55, 70, 70, 94, 100, 100, 111, 111, 119, 150, 151, 171, 171, 237], "ζ = 3/8*": [5, 5, 7, 28, 28, 46, 55, 55, 69, 69, 94, 100, 100, 111, 111, 119, 150, 151, 171, 171, 237], "ζ = 3/4*": [9, 9, 13, 27, 27, 44, 56, 56, 67, 67, 95, 102, 102, 110, 110, 119, 150, 152, 171, 171, 237], "ζ = 9/8*": [13, 13, 18, 26, 26, 41, 57, 57, 65, 65, 95, 104, 104, 109, 109, 119, 150, 152, 171, 171, 237], "ζ = 3/2": [14, 14, 20, 25, 25, 40, 58, 58, 64, 64, 96, 105, 105, 108, 108, 119, 150, 152, 171, 171, 237]}}, "density_of_states": {"bin_width_cm-1": 20, "percent_of_modes": [0, 5, 20, 16, 12, 22, 10, 2, 7, 2, 4, 0]}, "mean_frequency_cm-1": 97, "mean_frequency_by_element_cm-1": {"Bi": 71, "Mg": 172, "Te": 91}, "debye_temperature_of_the_mean_frequency_K": 186, "widest_gap_cm-1": 8, "branch_groups": [{"branches": 18, "range_cm-1": [0, 152], "kinetic_energy_percent": {"Te": 65, "Bi": 33}}, {"branches": 3, "range_cm-1": [160, 237], "kinetic_energy_percent": {"Mg": 90}}], "zero_point_energy_meV_per_atom": 18.0, "vibrational_free_energy_meV_per_atom": {"50 K": 16, "100 K": 8, "200 K": -24, "298 K": -67, "600 K": -244, "1000 K": -540}, "vibrational_entropy_J_per_K_mol_atoms": {"50 K": 9.5, "100 K": 21.8, "200 K": 37.5, "298 K": 47.1, "600 K": 64.4, "1000 K": 77.1}, "isochoric_heat_capacity_J_per_K_mol_atoms": {"50 K": 14.1, "100 K": 20.9, "200 K": 23.8, "298 K": 24.4, "600 K": 24.8, "1000 K": 24.9}, "isochoric_specific_heat_at_298_K_J_per_g_K": 0.179, "mean_on_site_force_constant_N_per_m": {"Bi": 79, "Mg": 44, "Te": 69}, "rms_displacement_along_one_axis_at_298_K_Å": {"Bi": 0.117, "Mg": 0.126, "Te": 0.109}, "rms_displacement_along_one_axis_at_0_K_Å": {"Bi": 0.038, "Mg": 0.067, "Te": 0.041}, "rms_displacement_by_axis_at_298_K_Å": {"Bi": {"c": 0.128, "perpendicular to c": 0.111}, "Mg": {"c": 0.134, "perpendicular to c": 0.122}, "Te": {"c": 0.116, "perpendicular to c": 0.105}}}, "structure": {"cell": {"a": 4.347, "c": 41.814}, "sites": [["Bi", "6c", 0, 0, 0.4224], ["Mg", "3a", 0, 0, 0], ["Te", "6c", 0, 0, 0.1301], ["Te", "6c", 0, 0, 0.2947]], "relaxed_in": "r²SCAN+rVV10", "starting_structure": "a calculated one, made by putting other elements into a structure from the Materials Project or the Crystallography Open Database and relaxing it with the learned potential PET-OMat"}, "ground_state": {"method": "r²SCAN+rVV10", "program": "dft", "energy_above_hull_meV_per_atom": 9, "magnetic_order": "none"}, "notes_on_the_results": {"notes": ["The zone's boundary is listed only where a wave doubles the cell. The softest mode there has 51% of its kinetic energy on Bi and 47% on Te, and moves the atoms mostly perpendicular to c.", "The displacements are rough, since they rest on long waves that slide layers, chains or molecules past one another."]}, "run_times": {"this_property": ["r²SCAN+rVV10 single point, 9 runs (7 atoms, 128 k-points): 13 to 31 s each on 4 vCPUs (AMD EPYC), summing to 3.9 min.", "r²SCAN+rVV10 single point, 20 runs (14 atoms, 64 k-points): 14 to 26 s each on 16 vCPUs (AMD EPYC), summing to 5.9 min.", "r²SCAN DFPT permittivity and Born charges with their ground state (7 atoms, 98 k-points, 392-point k-mesh for the density and further k-points of its own for the field's response): 47 s on 16 vCPUs (AMD EPYC).", "phonopy, phonon spectrum and thermal properties from given force constants (7 atoms): 2 s on 4 vCPUs (Intel Xeon).", "phonopy, phonon density of states from given force constants (7 atoms): 1 s on 4 vCPUs (Intel Xeon).", "phonopy, phonon dispersion from given force constants (7 atoms): 2 s on 4 vCPUs (Intel Xeon).", "Together these used 2.1 vCPU-hours."]}}